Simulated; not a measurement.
{"formula": "CsCuC2", "space_group": "P4_2/mmc", "property": "relaxed structure and formation energy", "method": {"name": "r²SCAN", "program": "dft", "known_error": "On alloys and other crystals with few anions or none in our tests, it missed measured formation enthalpies by 0.05 eV per atom and volumes by 1.5% on average. Its competing phases and elements may have used any of our builds. Put on one zero, their energies agreed within 0.13 meV per atom in nine of ten, but about one magnetic run in fifty ended in another state."}, "notes": ["A learned potential took the relaxation's first steps, and DFT finished it. No distortion of lower symmetry was looked for, except any that an order of spins or orbitals brings, so the crystal may be unstable against one.", "The hull is built from a list of measured and predicted phases of these elements, in the same method. Most of those were relaxed by a learned potential and then loosely by DFT, which in a few left the potential's cell as it was.", "In our tests the cohesive energies of 22 transition metals missed by 0.4 eV per atom on average, and a compound carries its elements' errors in proportion.", "The formation energy is relative to bcc Cs, fcc Cu and graphite.", "Our list of phases has no other structure of this formula, so none was compared.", "The relaxed crystal is itself among the listed phases, one from the Materials Project.", "In an intermetallic compound, boride, carbide or silicide of a transition metal, the gap in r²SCAN can be too wide as well as too narrow."], "values": {"formation_energy_eV_per_atom": 0.22, "energy_above_hull_meV_per_atom": 265, "cohesive_energy_eV_per_atom": 4.73, "band_gap_eV": 1.81, "gap_is_direct": true, "least_direct_gap_eV": 1.81, "density_g_per_cm3": 3.27, "volume_Å3_per_atom": 28.01, "magnetic_order": "none", "dimensions_of_bonding": 3, "is_polar": false, "nearest_neighbours_Å": {"C–C": 1.25, "Cu–C": 1.83, "Cs–C": 3.44}, "neighbours": {"Cs": "8 C at 3.44 Å", "Cu": "2 C at 1.83 Å (180° apart)", "C": "1 C at 1.25 Å, 1 Cu at 1.83 Å (C–C–Cu 180°) and 4 Cs at 3.44 Å"}, "lowest_mixture_of_other_formulas": [{"formula": "CsC8", "space_group": "Fddd", "share_of_atoms": 0.562, "formation_energy_eV_per_atom": -0.08, "structure_is_by_analogy": true}, {"formula": "Cu", "share_of_atoms": 0.25}, {"formula": "Cs", "share_of_atoms": 0.188}], "energy_above_that_mixture_meV_per_atom": 265}, "structure": {"cell": {"a": 4.906, "c": 9.311}, "sites": [["Cs", "2e", 0, 0, 0.25], ["Cu", "2b", 0.5, 0.5, 0], ["C", "4k", 0.1271, 0.5, 0.5]], "relaxed_in": "r²SCAN", "before_relaxation": {"source": "a calculated one from the Materials Cloud three-dimensional crystals database, as copied in the data set Massive Atomic Diversity", "space_group": "P4_2/mmc", "cell": {"a": 4.898, "c": 9.031}, "sites": [["Cs", "2e", 0, 0, 0.25], ["Cu", "2b", 0.5, 0.5, 0], ["C", "4k", 0.128, 0.5, 0.5]]}}, "notes_on_the_results": {"notes": ["No moments survive from a start with parallel spins.", "The band gap is direct, at M."]}, "run_times": {"relaxation_and_ground_state": ["r²SCAN single point, 2 runs (8 atoms): 9 s (75 k-points, spin-polarised) and 11 s (192 k-points) on 4 vCPUs (AMD EPYC).", "r²SCAN relaxation (8 atoms, 75 k-points, 4 steps): 10 s on 4 vCPUs (AMD EPYC).", "r²SCAN single point with band energies, 2 runs (8 atoms, 75 k-points): 6 s (bands at 3 k-points) and 10 s (bands at 45 k-points) on 4 vCPUs (AMD EPYC).", "Together these used 3.1 vCPU-minutes."]}}